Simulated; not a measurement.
{"formula": "Ac2TiN3H", "space_group": "Immm", "property": "spin–orbit splittings at the band edges", "method": {"name": "r²SCAN with spin–orbit coupling", "program": "dft", "known_error": "In our tests on 11 semiconductors with no atom heavier than tellurium, r²SCAN's split-off energies were typically 5% under the measured ones (in Carrier and Wei, arXiv:cond-mat/0403409), while its gaps are usually too narrow, and its spin splittings have had only one test against measurement (Sakano et al., arXiv:1205.3005)."}, "notes": ["The bands, and so the gap, were made self-consistent with spin–orbit coupling, with no atom moved.", "The crystal has an inversion, which with time reversal keeps every level twofold, so no band's spins are split.", "Coordinates of k are in the reciprocal axes of the conventional cell."], "caution": "The crystal's structure or ground state is in some doubt; see the notes after the results.", "values": {"r²SCAN_gap_without_the_coupling_eV": 0.25, "r²SCAN_gap_with_the_coupling_eV": 0.24, "valence_top_at": "zone-boundary point k = (0.5, 0, 0.5)", "conduction_bottom_at": "zone-boundary point k = (0.5, 0, 0.5)", "valence_spin_splitting_meV": 0, "valence_spin_splitting_coefficient_α_eV_Å": 0, "conduction_spin_splitting_meV": 0, "conduction_spin_splitting_coefficient_α_eV_Å": 0}, "structure": {"cell": {"a": 3.836, "b": 4.064, "c": 13.413}, "sites": [["Ac", "4i", 0, 0, 0.3532], ["Ti", "2a", 0, 0, 0], ["N", "2d", 0.5, 0, 0.5], ["N", "4i", 0, 0, 0.1547], ["H", "2b", 0, 0.5, 0.5]], "relaxed_in": "r²SCAN", "starting_structure": "a calculated one from the Alexandria database"}, "ground_state": {"method": "r²SCAN", "program": "dft", "energy_above_hull_meV_per_atom": 4, "magnetic_order": "none"}, "notes_on_the_results": {"notes": ["Without the coupling, neither edge is a threefold level that lies clear of the other bands, so no split-off energy is given.", "The remaining notes are on the crystal's structure and ground state.", "In r²SCAN, a gap as narrow as this crystal's is often half the real one, or less."]}, "run_times": {"this_property": ["r²SCAN+SOC single point with band energies (7 atoms, 147 k-points, with a search for the band edges over many further k-points): 32 s on 16 vCPUs (Intel Xeon)."]}}